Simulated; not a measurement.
{"formula": "C12H18BaN8O10", "space_group": "C2", "property": "Seebeck coefficient against doping and temperature", "of": {"carriers": "electrons"}, "method": {"name": "Boltzmann equation at a constant relaxation time, on r²SCAN's bands with spin–orbit coupling and without rVV10", "program": "The DFT code and BoltzTraP2 26.3.1", "known_error": "In our only tests with gaps over 1 eV in r²SCAN, on three oxides and TiCoSb, whose gaps reach 2.2 eV, it fell short of all 14 measured coefficients, typically by a third. Our checks add no k-points between the lines that a note describes, so a value can occasionally be off by several times what they show, above all where many bands cross near an edge, as in a supercell."}, "notes": ["Each mass is that of one parabolic band with as many electrons and the same conductivity or Seebeck coefficient.", "While one sign of carrier conducts, the coefficient depends on how the relaxation time changes with energy, and not on its length. The second set of values has scattering in proportion to the density of states, which in doped crystals missed measurements by more, nearly always falling short, and sometimes had the wrong sign.", "The highest power factor is sought among the dopings of 10¹⁷ to 10²¹ per cm³ that give the coefficient the carriers' own sign, and leave the Fermi level within 0.5 eV of the gap.", "Doping only moves the Fermi level in the static crystal's bands, which is crude at 10²¹ per cm³. Phonon drag and polarons are left out, and whether the crystal can be so doped or so heated isn't calculated.", "The remaining notes are on the crystal's structure and ground state.", "The gap in r²SCAN+rVV10 is typically 20 to 30% too narrow, by our tests."], "caution": "Some of these results are doubtful; see the notes after them.", "structure": {"cell": {"a": 24.65, "b": 4.641, "c": 8.18, "beta": 103.92}, "sites": [["Ba", "2a", 0, 0.0157, 0], ["C", "4c", 0.0459, 0.4013, 0.3202], ["C", "4c", 0.0859, 0.5329, 0.4742], ["C", "4c", 0.1433, 0.579, 0.4379], ["C", "4c", 0.1857, 0.6966, 0.5834], ["C", "4c", 0.2228, 0.9868, 0.7855], ["C", "4c", 0.2387, 0.5977, 0.6521], ["O", "4c", 0.0213, 0.1706, 0.3399], ["O", "4c", 0.0408, 0.5307, 0.1826], ["O", "4c", 0.0831, 0.7609, 0.8668], ["O", "4c", 0.1218, 0.0471, 0.0711], ["O", "4c", 0.1677, 0.6765, 1.0123], ["N", "4c", 0.0897, 0.346, 0.6246], ["N", "4c", 0.1251, 0.8257, 0.9845], ["N", "4c", 0.1764, 0.9416, 0.668], ["N", "4c", 0.2386, 0.2845, 0.2203], ["H", "4c", 0.052, 0.243, 0.6153], ["H", "4c", 0.0683, 0.7403, 0.4991], ["H", "4c", 0.0971, 0.4721, 0.7322], ["H", "4c", 0.1215, 0.1871, 0.6368], ["H", "4c", 0.137, 0.7236, 0.3293], ["H", "4c", 0.1584, 0.3741, 0.3996], ["H", "4c", 0.199, 0.273, 0.1467], ["H", "4c", 0.2302, 0.161, 0.875], ["H", "4c", 0.2385, 0.9171, 0.3795]], "relaxed_in": "r²SCAN+rVV10", "starting_structure": "a measured one from the Crystallography Open Database"}, "values": {"net_doping_per_cm3": [1e+18, 1e+19, 1e+20, 1e+21], "seebeck_coefficient_microvolt_per_K": {"300 K": [-723, -524, -326, -133], "600 K": [-766, -567, -368, -165], "900 K": [-777, -578, -379, -173]}, "seebeck_coefficient_with_scattering_by_density_of_states_microvolt_per_K": {"300 K": [-716, -517, -319, -131], "600 K": [-768, -570, -371, -170], "900 K": [-780, -581, -382, -177]}, "seebeck_coefficient_by_axis_microvolt_per_K": {"best conducting": {"300 K": [-727, -528, -330, -135], "600 K": [-767, -569, -370, -166], "900 K": [-778, -579, -380, -174]}, "second": {"300 K": [-628, -429, -229, -14], "600 K": [-679, -481, -282, -78], "900 K": [-716, -517, -319, -120]}, "third": {"300 K": [-710, -512, -315, -124], "600 K": [-754, -555, -356, -152], "900 K": [-766, -568, -368, -162]}}, "conductivity_over_relaxation_time_1e18_per_ohm_m_s": {"300 K": [0.0036, 0.036, 0.36, 3.3], "600 K": [0.003, 0.03, 0.3, 2.8], "900 K": [0.0025, 0.025, 0.25, 2.3]}, "conductivity_over_relaxation_time_by_axis_1e18_per_ohm_m_s": {"best conducting": {"300 K": [0.01, 0.1, 1.0, 9.6], "600 K": [0.0087, 0.087, 0.87, 8.2], "900 K": [0.0073, 0.073, 0.73, 6.8]}, "second": {"300 K": [0.00045, 0.0044, 0.041, 0.18], "600 K": [0.00017, 0.0017, 0.016, 0.1], "900 K": [0.0001, 0.001, 0.0099, 0.071]}, "third": {"300 K": [5.8e-05, 0.00058, 0.0057, 0.049], "600 K": [4.4e-05, 0.00044, 0.0044, 0.039], "900 K": [3.5e-05, 0.00035, 0.0035, 0.031]}}, "fermi_level_above_the_conduction_band_bottom_eV": {"300 K": [-0.17, -0.11, -0.04, 0.03], "600 K": [-0.37, -0.25, -0.13, 0.0], "900 K": [-0.59, -0.41, -0.23, -0.03]}, "conductivity_mass_in_electron_masses": {"300 K": [7.8, 7.8, 7.9, 8.6], "600 K": [9.4, 9.4, 9.5, 10], "900 K": [11, 11, 11, 12]}, "seebeck_mass_in_electron_masses": {"300 K": [5.9, 5.9, 5.8, 5.2], "600 K": [4.1, 4.1, 4.1, 3.5], "900 K": [3.0, 3.0, 2.9, 2.5]}, "highest_power_factor_over_relaxation_time_1e10_W_per_m_K2_s": {"300 K": 6.2, "600 K": 7.8, "900 K": 7.1}, "doping_at_that_power_factor_per_cm3": {"300 K": 6e+20, "600 K": 8e+20, "900 K": 8e+20}, "seebeck_coefficient_at_that_power_factor_microvolt_per_K": {"300 K": -174, "600 K": -190, "900 K": -198}, "gap_of_these_bands_eV": 3.23}, "ground_state": {"method": "r²SCAN+rVV10", "program": "dft", "energy_above_hull_meV_per_atom": 292, "magnetic_order": "none"}, "notes_on_the_results": {"notes": ["The electrons are so heavy that they may hop rather than move in bands, which the calculation assumes.", "The bands have a gap of 3.23 eV, against a gap of 3.24 eV without spin–orbit coupling.", "Within 0.3 eV of their bottom, the conduction bands have minima at the zone-boundary point k = (0.5, 0.5, 0) (one valley) and at the zone-boundary point k = (0.5, 0.5, −0.5) (one valley, 0.05 eV higher). Here k is in the reciprocal axes of the conventional cell. Valleys with a barrier of under 15 meV between them count as one. Where two bands cross, the interpolation can make the crossing look like a valley.", "The sums count the calculated bands' states within 1.2 eV of the band edges, with BoltzTraP2's limit on the Fermi function's argument (fd._FD_XMAX) set to 60. For the second set, our script finds the mean squared velocity at each energy in bins of 0.005 meV, on up to eight randomly shifted k-meshes.", "BoltzTraP2 interpolated the bands from 652 k-points that symmetry leaves distinct, and misses further points near the edges by about 1 meV. The crystal's lattice planes lie up to 12.0 Å apart, so each k-point near a band edge was put on a line of 16 across the zone, at right angles to those planes. As a check, the sums were repeated with lines of half as many, and with a Fourier series that is smoother from one line to the next, each time with other random shifts. That changes the given tables of Seebeck coefficients and conductivities by 3% or less, with a coefficient's size taken as at least 86 μV/K and at most 500.", "The values without an axis are for grains of all orientations side by side. In so low a symmetry the axes are the conductivity's principal ones, which are found anew at each doping and temperature. It can conduct under 5% as well along the second and along the third as it does at best, so the coefficient there is of little use."]}, "run_times": {"this_property": ["r²SCAN single point, 2 runs (49 atoms): 12 s (25 k-points) and 19 s (96 k-points) on 16 vCPUs (AMD EPYC).", "r²SCAN single point with band energies, 2 runs (49 atoms, 25 k-points): 17 s (bands at 18 k-points) and 34 s (bands at 75 k-points) on 16 vCPUs (AMD EPYC).", "r²SCAN+SOC single point with band energies, 3 runs (49 atoms, 25 k-points): from 1.9 min (bands at 30 k-points) to 2.2 min (bands at 92 k-points) on 16 vCPUs (Intel Xeon), summing to 6.2 min.", "r²SCAN+SOC single point with band energies, 3 runs (49 atoms, 25 k-points): from 5.1 min (bands at 160 k-points) to 5.7 min (bands at 159 k-points) on 16 vCPUs (Intel Xeon), summing to 16 min.", "BoltzTraP2, band interpolation and Boltzmann transport, 3 runs (49 atoms, 16 bands): from 20 s (332 irreducible k-points) to 34 s (652 irreducible k-points) on 4 vCPUs (AMD EPYC), summing to 82 s.", "BoltzTraP2, band interpolation and search for valleys (49 atoms, 16 bands, 179 irreducible k-points): 3 s on 4 vCPUs (AMD EPYC).", "Together these used 6.4 vCPU-hours."]}}